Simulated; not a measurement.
{"formula": "Ba2CaSnSe4", "space_group": "P2/m", "property": "orbital make-up of the electronic states", "method": {"name": "r²SCAN+rVV10, with Löwdin's projections of the states", "program": "our DFT code", "known_error": "In our tests on 61 crystals, our DFT code and VASP agreed within 0.05 eV on a centre and 1 point on a share nine times in ten, but another choice of orbitals often changes a share by 10 to 60% of itself, and typically moves a centre by 0.1 eV, or by 0.3 for an early metal's d and 0.7 for a metal's p."}, "notes": ["Our DFT code projects the states on free atoms' orbitals, made orthogonal by Löwdin's method, and our own script averages over energy, so counts and shares are approximate.", "A shell's centre is the mean energy of the middle 80% of its filled states, over all its element's atoms, and its marks are the means around their 10% and 90% points. Its count includes its share of the bonds, so a formally empty shell has one too.", "Energies are from the valence-band top, and states are counted down to −17 eV. A shell may have gaps between its marks, so its centre is a mean and needn't be a level. Weight in a distant band can pull a mark far out, and the centre too.", "The shares of the highest filled and the lowest empty state are means over any states that are degenerate with them. Those within 0.3 eV can differ, since a flatter band nearby can outweigh that state.", "The rest of the states lies in shells that aren't named, such as most elements' outer s, or in no orbital, as between the atoms. Most metals' empty p shells aren't projected on, so their neighbours' counts and shares take in part of that weight.", "The empty d shells of Ba and Ca are projected on for the shares, and not for the counts.", "The d shells of Ba and Ca are wide enough to take in part of the neighbours' states, so their weight in the filled states can be too high.", "These states are calculated without spin–orbit coupling, which would split Ba 5p, Se 4p and Sn 5p.", "The remaining notes are on the crystal's structure and ground state.", "The gap in r²SCAN+rVV10 is typically 20 to 30% too narrow, by our tests."], "values": {"filled_shells": {"Ba 5p": {"electrons_per_atom": 6.0, "centre_eV": -12.8, "lower_mark_eV": -13.5, "upper_mark_eV": -11.6}, "Sn 5s": {"electrons_per_atom": 1.9, "centre_eV": -5.26, "lower_mark_eV": -7.5, "upper_mark_eV": -0.3}, "Sn 5p": {"electrons_per_atom": 1.7, "centre_eV": null, "lower_mark_eV": null, "upper_mark_eV": -2.1}, "Se 4p": {"electrons_per_atom": 5.2, "centre_eV": -1.96, "lower_mark_eV": -3.4, "upper_mark_eV": -1.0}}, "shares_within_0.3_eV_of_the_valence_band_top_percent": {"Se 4p": 58, "Sn 5s": 25, "Ba 5d": 10, "Ca 3d": 3, "the rest": 4}, "shares_within_0.3_eV_of_the_conduction_band_bottom_percent": {"Ba 5d": 70, "Ca 3d": 18, "Se 4p": 4, "Sn 5p": 1, "the rest": 6}, "shares_of_the_highest_filled_state_percent": {"Se 4p": 58, "Sn 5s": 27, "Ba 5d": 12, "the rest": 3}, "shares_of_the_lowest_empty_state_percent": {"Ba 5d": 72, "Ca 3d": 21, "Se 4p": 2, "the rest": 5}}, "structure": {"cell": {"a": 7.681, "b": 4.445, "c": 7.739, "beta": 109.38}, "sites": [["Ba", "1a", 0, 0, 0], ["Ba", "1f", 0, 0.5, 0.5], ["Ca", "1e", 0.5, 0.5, 0], ["Sn", "1g", 0.5, 0, 0.5], ["Se", "2m", 0.2748, 0, 0.7617], ["Se", "2n", 0.2724, 0.5, 0.2532]], "relaxed_in": "r²SCAN+rVV10", "starting_structure": "a calculated one from the Alexandria database"}, "ground_state": {"method": "r²SCAN+rVV10", "program": "our DFT code", "energy_above_hull_meV_per_atom": 75, "magnetic_order": "none"}, "notes_on_the_results": {"notes": ["Part of Sn 5p lies far down, among the s bands, which pull its lower mark down to −11.3 eV, and can pull its centre too, which comes out at −3.54 eV, so neither is given as a value.", "The highest energy at which Ba 5p holds most of the states is −12.47 eV, with no empty range between that and the next filled states."]}, "run_times": {"this_property": ["Our DFT code, r²SCAN+rVV10 single point with density of states, 2 runs (8 atoms, 96 k-points, 832-point k-mesh for the density of states): 31 to 33 s each on 16 vCPUs (AMD EPYC).", "Of these, the runs added for the analysis of the shells (methods run: r²SCAN+rVV10) used 8.3 vCPU-minutes.", "Of these, the runs added for the analysis of the band edges (methods run: r²SCAN+rVV10) used 8.8 vCPU-minutes.", "A calculation may also rest on runs that weren't added for it."]}}